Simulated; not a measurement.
{"formula": "KEuCr2O8", "space_group": "C2/m", "property": "magnetic ordering temperature, exchange couplings and magnons", "method": {"name": "r²SCAN+U (U = 5.4 eV on Eu) linear response, with a classical Monte Carlo", "program": "The DFT code and UppASD 6.0.2", "known_error": "Our tests had too few crystals with such spins to give its error."}, "notes": ["These values belong to the calculated collinear order, which may well not be the real one, and another order would have others.", "The spins are turned slightly, with all the electrons free to relax, and the energy is mapped on E = −Σ J e·e over pairs of unit vectors, so a positive J favours parallel spins.", "The response is on a k-mesh of 48 points, with 252 empty bands and a smearing of 0.05 eV.", "The Curie–Weiss temperature is much rougher than an ordering temperature, and can have the wrong sign where couplings compete.", "With the same couplings, quantum spins S would have mean-field and Curie–Weiss temperatures (S + 1)/S times as large as these classical ones.", "The model leaves out the spins' dipolar energy, which matters where they order at a few kelvin.", "With a U the couplings and magnons may still be too strong. Classical spins order too low, which can hide that in the temperature.", "The remaining notes are on the crystal's structure and ground state.", "r²SCAN puts Eu's filled 4f levels too high, which narrows the gap of a compound of divalent Eu or closes it, and its volume can be 5% too small. It also binds trivalent Eu too weakly, by about 0.6 eV for each Eu atom beyond its usual error, in our test against measurement.", "Beside the open 4f shell of trivalent Ce, Eu or Yb, the gap in r²SCAN usually opens at the 4f levels, and was 4 to 8 times too narrow in our tests on five oxides.", "r²SCAN can choose the wrong magnetic order, or give one to a crystal that really has none."], "caution": "Some of these results are doubtful; see the notes after them.", "values": {"curie_temperature_K": null}, "structure": {"cell": {"a": 8.933, "b": 5.834, "c": 8.062, "beta": 92.2}, "sites": [["K", "2a", 0, 0, 0], ["Eu", "2c", 0, 0, 0.5], ["Cr", "4i", 0.3776, 0, 0.7267], ["O", "4i", 0.2509, 0, 0.5732], ["O", "4i", 0.3012, 0, 0.9023], ["O", "8j", 0.0181, 0.2659, 0.2893]], "relaxed_in": "r²SCAN", "starting_structure": "a guess, made by putting other elements into another crystal's structure, and relaxing or resizing it with learned potentials"}, "ground_state": {"method": "r²SCAN", "program": "dft", "energy_above_hull_meV_per_atom": 1, "magnetic_order": "ferromagnetic", "kind_of_order_is_decided_in_this_method": false}, "notes_on_the_results": {"notes": ["None of the figures below is given as a value, since its Eu has the moment of the trivalent ion, whose real orbital moment cancels its spin, so that the real crystal may lack the model's spins on Eu.", "In this calculation it is an insulator. Its spins are Eu 6.00 μB, with what they induce around them.", "The chief couplings in meV, each with the first atom's number of such neighbours: Eu–Eu +0.04 (4 at 5.33 Å).", "All of one atom's couplings add up to: Eu +0.19 meV. The model fades them out between 7 and 14 Å, and each sum is of the faded ones, though the chief couplings are given whole.", "In the model this order is stable against every small turn, so no spiral, canting or other order lies lower.", "In a classical Monte Carlo (UppASD) it orders at 0.34 K, against 0.73 K in mean field. In one direction its order has next to no stiffness, since its layers or chains are hardly coupled or since couplings cancel, and a lone layer or chain of such spins never quite orders. So the Monte Carlo's figure is only an estimate: the temperature at which the order spreads across the finite sample that was simulated, or across one of its layers. Whether and where the real crystal orders would depend on its anisotropy and on quantum fluctuations, which are left out. The Curie–Weiss temperature is +0.73 K for these classical spins.", "Magnons, by UppASD's linear spin-wave theory without anisotropy: their band is 0.11 meV wide, and the long waves' energy doesn't go as the square of their wavevector, so no stiffness is given for them.", "In our tests this response put near neighbours' couplings up to about 4 meV too far in favour of the order that it started from. With couplings as weak as these, that can decide whether the order is stable, and raise its temperature and its magnons' energies and speeds.", "The remaining notes are on the crystal's structure and ground state.", "The crystal's relaxation began in space group P-3 with 12 atoms in the primitive cell, and didn't keep that symmetry.", "Its Eu has a moment of about 6 μB, which marks it as trivalent, or nearly so. The real trivalent ion has no moment in its ground state, since its orbital moment, which is left out here, cancels its spin. r²SCAN also puts its one empty majority-spin 4f level at or just above the Fermi level, which closes any real gap or makes it far too narrow.", "The magnetic order is undecided, since an order that lay near or below parallel spins in rougher runs has no final run on this structure."]}, "run_times": {"this_property": ["r²SCAN+U single point (24 atoms, 40 k-points, spin-polarised, light settings): 17 s on 16 vCPUs (Intel Xeon).", "r²SCAN+U single point with exchange couplings (24 atoms, 48 k-points, spin-polarised): 9.3 min on 16 vCPUs (Intel Xeon).", "UppASD, classical Heisenberg Monte Carlo temperature scan with the model's ground state and spin waves (2 spins and 56 couplings per cell, supercells of some thousands of spins): 37 s on 16 vCPUs (Intel Xeon).", "Together these used 2.7 vCPU-hours."]}}